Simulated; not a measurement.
{"formula": "CuCo(PO4)2", "space_group": "P2_1/m", "property": "relaxed structure and formation energy", "method": {"name": "r²SCAN", "program": "dft", "known_error": "On oxides and halides in our tests, it missed measured formation enthalpies by 0.07 eV per atom and volumes by 1% on average. Its competing phases and elements may have used any of our builds. Put on one zero, their energies agreed within 0.13 meV per atom in nine of ten, but about one magnetic run in fifty ended in another state."}, "notes": ["A learned potential took the relaxation's first steps, and DFT finished it. No distortion of lower symmetry was looked for, except any that an order of spins or orbitals brings, so the crystal may be unstable against one.", "The hull is built from a list of measured and predicted phases of these elements, in the same method. Most of those were relaxed by a learned potential and then loosely by DFT, which in a few left the potential's cell as it was.", "In our tests the cohesive energies of 22 transition metals missed by 0.4 eV per atom on average, and a compound carries its elements' errors in proportion.", "A label such as P1 counts that element's sites, in the structure's order.", "Our list of phases has no other structure of this formula, so none was compared.", "r²SCAN binds monovalent Cu in oxides too weakly against divalent Cu and the metal, by about 0.1 eV for each Cu atom in our test against measurement. So it makes Cu₂O unstable against CuO and Cu, though the real one is stable.", "Its gap is called direct or indirect in the zone of the magnetic cell, which is twice as large as the crystal's primitive cell and folds its bands.", "r²SCAN can choose the wrong magnetic order, or give one to a crystal that really has none."], "caution": "Some of these results are doubtful; see the notes after them.", "structure": {"cell": {"a": 4.881, "b": 5.857, "c": 9.987, "beta": 95.59}, "sites": [["Cu", "2e", 0.1432, 0.25, 0.1932], ["Co", "2e", 0.4425, 0.25, 0.7059], ["P", "2e", 0.6057, 0.25, 0.4009], ["P", "2e", 0.9508, 0.25, 0.892], ["O", "2e", 0.2511, 0.25, 0.8729], ["O", "2e", 0.289, 0.25, 0.3664], ["O", "2e", 0.6573, 0.25, 0.5532], ["O", "2e", 0.9031, 0.25, 0.0419], ["O", "4f", 0.2258, 0.5552, 0.1811], ["O", "4f", 0.2712, 0.5364, 0.6618]], "relaxed_in": "r²SCAN", "before_relaxation": {"source": "a calculated one from the Alexandria database", "space_group": "P2_1/m", "cell": {"a": 5.004, "b": 5.931, "c": 10.168, "beta": 96.1}, "sites": [["Cu", "2e", 0.1525, 0.25, 0.1905], ["Co", "2e", 0.4379, 0.25, 0.7046], ["P", "2e", 0.6023, 0.25, 0.4022], ["P", "2e", 0.9481, 0.25, 0.8898], ["O", "2e", 0.2408, 0.25, 0.8664], ["O", "2e", 0.2909, 0.25, 0.3654], ["O", "2e", 0.6529, 0.25, 0.5531], ["O", "2e", 0.912, 0.25, 0.0392], ["O", "4f", 0.2324, 0.5564, 0.18], ["O", "4f", 0.275, 0.5372, 0.6584]]}}, "values": {"formation_energy_eV_per_atom": -1.704, "energy_above_hull_meV_per_atom": 68, "cohesive_energy_eV_per_atom": 4.88, "band_gap_eV": 0.15, "gap_is_direct": false, "least_direct_gap_eV": 0.18, "density_g_per_cm3": 3.65, "volume_Å3_per_atom": 11.84, "magnetic_order": "antiferromagnetic", "kind_of_order_is_decided_in_this_method": true, "net_moment_μB_per_formula_unit": 0.0, "dimensions_of_bonding": 3, "is_polar": false, "nearest_neighbours_Å": {"P–O": 1.5, "Cu–O": 1.8, "Co–O": 1.91}, "neighbours": {"Cu": "4 O (1 at 1.80, 1 at 1.82 and 2 at 1.84 Å) [CuO₄, with angles of 90, 94, 153 and 163°]", "Co": "6 O at 1.91 to 2.20 Å [CoO₆ octahedron, uneven bonds, angles 62 to 123°]", "P1 and P2": "4 O at 1.50 to 1.57 Å", "O1, O3 and O6": "1 P at 1.50 to 1.55 Å and 1 Co at 1.91 to 1.99 Å (P–O–Co 129 to 138°)", "O2 and O4": "1 P at 1.54 to 1.55 Å and 1 Cu at 1.80 to 1.82 Å (P–O–Cu 120 to 131°)", "O5": "1 P at 1.57 Å, 1 Cu at 1.84 Å (P–O–Cu 129°) and 1 Co at 2.20 Å"}, "shortest_distances_of_other_pairs_Å": {"Cu–Co": 3.64}, "lowest_mixture_of_other_formulas": [{"formula": "CoPO4", "space_group": "Cmcm", "share_of_atoms": 0.5, "formation_energy_eV_per_atom": -1.882, "structure_is_from": "the Materials Project"}, {"formula": "Cu2P2O7", "space_group": "C2/c", "share_of_atoms": 0.458, "formation_energy_eV_per_atom": -1.811, "structure_is_from": "the Materials Project"}, {"formula": "O2", "space_group": "C2/m", "share_of_atoms": 0.042, "formation_energy_eV_per_atom": -0.028, "structure_is_from": "the Materials Project"}], "energy_above_that_mixture_meV_per_atom": 68}, "notes_on_the_results": {"notes": ["Through its 4 O, Cu shares corners with 2 Co and 4 P. Through its 6 O, Co shares an edge with 1 P, and corners with 2 Cu and 4 P. Through its 4 O, P1 shares corners with 1 Cu and 3 Co. Through its 4 O, P2 shares an edge with 1 Co, and corners with 3 Cu and 1 Co.", "The formation energy is relative to fcc Cu, ferromagnetic fcc Co (lower in r²SCAN than its usual form), black P (measured enthalpies usually start from red P or else from white P, which lies higher) and O₂ molecules.", "Without a U, the gap in r²SCAN of a compound with moments on an open d shell can be several times too narrow."]}, "run_times": {"relaxation_and_ground_state": ["The learned potential PET-OMat, first guess at the structure, which DFT may not use (24 atoms): 10 s on 4 vCPUs (AMD EPYC).", "r²SCAN single point (24 atoms, 36 k-points, spin-polarised): 32 s on 4 vCPUs (Intel Xeon).", "r²SCAN single point, 21 runs: from 7 s (24 atoms, 96 k-points, spin-polarised, light settings) to 3.9 min (48 atoms, 192 k-points, spin-polarised) on 16 vCPUs, summing to 14 min.", "r²SCAN relaxation, 3 runs (24 atoms): from 14 s (168 k-points, 2 steps) to 51 s (140 k-points, 10 steps) on 16 vCPUs, summing to 86 s.", "r²SCAN single point with band energies, 3 runs (48 atoms, 192 k-points, spin-polarised): from 3.0 min (bands at 15 k-points) to 5.3 min (bands at 128 k-points) on 16 vCPUs (Intel Xeon), summing to 13 min.", "Together these used 7.7 vCPU-hours."]}}